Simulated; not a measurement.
{"formula": "Tm5Si3C", "space_group": "P6_3/mcm", "property": "orbital make-up of the electronic states", "method": {"name": "r²SCAN, with Löwdin's projections of the states", "program": "our DFT code", "known_error": "In our tests on 61 crystals, our DFT code and VASP agreed within 0.05 eV on a centre and 1 point on a share nine times in ten, but another choice of orbitals often changes a share by 10 to 60% of itself, and typically moves a centre by 0.1 eV, or by 0.3 for an early metal's d and 0.7 for a metal's p."}, "notes": ["Our DFT code projects the states on free atoms' orbitals, made orthogonal by Löwdin's method, and our own script averages over energy, so counts and shares are approximate.", "A shell's centre is the mean energy of the middle 80% of its filled states, over all its element's atoms, and its marks are the means around their 10% and 90% points. Its count includes its share of the bonds, so a formally empty shell has one too.", "Energies are from the Fermi level, and states are counted down to −17 eV. A shell may have gaps between its marks, so its centre is a mean and needn't be a level. Weight in a distant band can pull a mark far out, and the centre too.", "Densities of states are of both spins, and are converged to about 5%, except beside narrow peaks and in dips. Those at the Fermi level are averaged over about 0.1 eV, so beside a steep edge they take in its tail.", "The rest of the states lies in shells that aren't named, such as most elements' outer s, or in no orbital, as between the atoms. Most metals' empty p shells aren't projected on, so their neighbours' counts and shares take in part of that weight.", "The d shell of Tm is wide enough to take in part of the neighbours' states, so its weight in the filled states and at the Fermi level can be too high.", "The remaining notes are on the crystal's structure and ground state.", "Tm is calculated as trivalent, with its 4f electrons held in the core, so their moment and levels are left out. Its PAW file is pslibrary's, regenerated with an added f projector that was set by agreement with VASP."], "structure": {"cell": {"a": 8.28, "c": 6.314}, "sites": [["Tm", "4d", "1/3", "2/3", 0], ["Tm", "6g", 0.2212, 0, 0.25], ["Si", "6g", 0.5891, 0, 0.25], ["C", "2b", 0, 0, 0]], "relaxed_in": "r²SCAN", "starting_structure": "a calculated one from the Materials Project"}, "values": {"filled_shells": {"Tm 5d": {"electrons_per_atom": 2.0, "centre_eV": null, "lower_mark_eV": null, "upper_mark_eV": -0.4}, "Si 3p": {"electrons_per_atom": 3.1, "centre_eV": -1.96, "lower_mark_eV": -3.7, "upper_mark_eV": -0.6}, "C 2p": {"electrons_per_atom": 3.3, "centre_eV": -1.83, "lower_mark_eV": -3.4, "upper_mark_eV": -0.6}}, "states_at_the_fermi_level_per_eV_per_atom": 0.66, "mean_states_per_eV_per_atom_in_ranges_from_the_fermi_level": {"−1.5 to 0 eV": 0.62, "−0.3 to 0 eV": 0.6, "0 to 0.3 eV": 0.39, "0 to 1.5 eV": 0.44}, "shares_at_the_fermi_level_percent": {"Tm 5d": 54, "Si 3p": 30, "C 2p": 12, "the rest": 4}, "states_at_the_fermi_level_per_eV_per_atom_of_its_element": {"Tm 5d": 0.64, "Si 3p": 0.59, "C 2p": 0.7}}, "ground_state": {"method": "r²SCAN", "program": "our DFT code", "energy_above_hull_meV_per_atom": 33, "magnetic_order_without_4f_moments": "none"}, "notes_on_the_results": {"notes": ["Part of Tm 5d lies far down, among the s bands, which pull its lower mark down to −7.5 eV, and can pull its centre too, which comes out at −2.45 eV, so neither is given as a value.", "Within 1.5 eV of the Fermi level the density of states, per eV and atom and averaged over about 0.1 eV, is highest (0.96) at −1.35 eV. It stays above half of that from −2.48 to −0.98 eV, which reaches beyond those 1.5 eV. Within 1.5 eV of the Fermi level it is lowest (0.19) at +0.25 eV."]}, "run_times": {"this_property": ["Our DFT code, r²SCAN single point with density of states (18 atoms, 150 k-points, 891-point k-mesh for the density of states): 22 s on 16 vCPUs (AMD EPYC)."]}}